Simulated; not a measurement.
{"formula": "KAs4O6I", "space_group": "P6/mmm", "property": "Seebeck coefficient against doping and temperature", "of": {"carriers": "electrons"}, "method": {"name": "Boltzmann equation at a constant relaxation time, on r²SCAN's bands with spin–orbit coupling and without rVV10", "program": "The DFT code and BoltzTraP2 26.3.1", "known_error": "In our only tests with gaps over 1 eV in r²SCAN, on three oxides and TiCoSb, whose gaps reach 2.2 eV, it fell short of all 14 measured coefficients, typically by a third. Our checks add no k-points between the lines that a note describes, so a value can occasionally be off by several times what they show, above all where many bands cross near an edge, as in a supercell."}, "notes": ["Each mass is that of one parabolic band with as many electrons and the same conductivity or Seebeck coefficient.", "The values without an axis are for grains of all orientations side by side.", "While one sign of carrier conducts, the coefficient depends on how the relaxation time changes with energy, and not on its length. The second set of values has scattering in proportion to the density of states, which in doped crystals missed measurements by more, nearly always falling short, and sometimes had the wrong sign.", "Doping only moves the Fermi level in the static crystal's bands, which is crude at 10²¹ per cm³. Phonon drag and polarons are left out, and whether the crystal can be so doped or so heated isn't calculated.", "The remaining notes are on the crystal's structure and ground state.", "The gap in r²SCAN+rVV10 is typically 20 to 30% too narrow, by our tests."], "values": {"net_doping_per_cm3": [1e+18, 1e+19, 1e+20, 1e+21], "seebeck_coefficient_microvolt_per_K": {"300 K": [-507, -313, -148, -47], "600 K": [-622, -425, -237, -90], "900 K": [-685, -487, -293, -125]}, "seebeck_coefficient_with_scattering_by_density_of_states_microvolt_per_K": {"300 K": [-428, -237, -86, -27], "600 K": [-540, -344, -166, -53], "900 K": [-607, -410, -221, -74]}, "seebeck_coefficient_by_axis_microvolt_per_K": {"a": {"300 K": [-509, -315, -151, -51], "600 K": [-628, -431, -244, -95], "900 K": [-692, -494, -300, -130]}, "c": {"300 K": [-500, -306, -138, -17], "600 K": [-596, -398, -208, -46], "900 K": [-644, -446, -251, -80]}}, "conductivity_over_relaxation_time_1e18_per_ohm_m_s": {"300 K": [0.039, 0.39, 3.9, 36], "600 K": [0.038, 0.38, 3.8, 35], "900 K": [0.037, 0.37, 3.6, 34]}, "conductivity_over_relaxation_time_by_axis_1e18_per_ohm_m_s": {"a": {"300 K": [0.047, 0.47, 4.7, 47], "600 K": [0.047, 0.47, 4.7, 47], "900 K": [0.046, 0.46, 4.6, 45]}, "c": {"300 K": [0.025, 0.25, 2.3, 13], "600 K": [0.021, 0.21, 2.0, 12], "900 K": [0.017, 0.17, 1.6, 11]}}, "fermi_level_above_the_conduction_band_bottom_eV": {"300 K": [-0.08, -0.02, 0.07, 0.26], "600 K": [-0.23, -0.1, 0.03, 0.25], "900 K": [-0.4, -0.22, -0.03, 0.23]}, "conductivity_mass_in_electron_masses": {"300 K": [0.71, 0.71, 0.72, 0.79], "600 K": [0.74, 0.74, 0.74, 0.8], "900 K": [0.77, 0.77, 0.78, 0.84]}, "seebeck_mass_in_electron_masses": {"300 K": [1.1, 1.1, 1.3, 1.6], "600 K": [1.4, 1.4, 1.4, 1.6], "900 K": [1.5, 1.5, 1.5, 1.6]}, "highest_power_factor_over_relaxation_time_1e10_W_per_m_K2_s": {"300 K": 9.8, "600 K": 30, "900 K": 53}, "doping_at_that_power_factor_per_cm3": {"300 K": 3e+20, "600 K": 5e+20, "900 K": 8e+20}, "seebeck_coefficient_at_that_power_factor_microvolt_per_K": {"300 K": -92, "600 K": -123, "900 K": -137}, "with_a_coefficient_of_at_least_100_microvolt_per_K": {"highest_power_factor_over_relaxation_time_1e10_W_per_m_K2_s": {"300 K": 9.7}, "doping_at_that_power_factor_per_cm3": {"300 K": 3e+20}, "seebeck_coefficient_at_that_power_factor_microvolt_per_K": {"300 K": -101}}, "gap_of_these_bands_eV": 3.0}, "structure": {"cell": {"a": 5.276, "c": 9.009}, "sites": [["K", "1a", 0, 0, 0], ["As", "4h", "1/3", "2/3", 0.2837], ["O", "6i", 0.5, 0, 0.1755], ["I", "1b", 0, 0, 0.5]], "relaxed_in": "r²SCAN+rVV10", "starting_structure": "a measured one from the Crystallography Open Database"}, "ground_state": {"method": "r²SCAN+rVV10", "program": "dft", "energy_above_hull_meV_per_atom": 0, "magnetic_order": "none"}, "notes_on_the_results": {"notes": ["The bands have a gap of 3.00 eV, against a gap of 3.07 eV without spin–orbit coupling.", "Within 0.3 eV of their bottom, the conduction bands have minima at Γ (one valley), at Γ (one valley, 0.02 eV higher) and at Γ (one valley, 0.07 eV higher).", "The sums count the calculated bands' states within 1.2 eV of the band edges, with BoltzTraP2's limit on the Fermi function's argument (fd._FD_XMAX) set to 60. For the second set, our script finds the mean squared velocity at each energy in bins of 0.005 meV, on up to eight randomly shifted k-meshes.", "BoltzTraP2 interpolated the bands from 216 k-points that symmetry leaves distinct, and misses further points near the edges by about 1 meV. The crystal's lattice planes lie up to 9.0 Å apart, so each k-point near a band edge was put on a line of 16 across the zone, at right angles to those planes. As a check, the sums were repeated with lines of half as many, and with a Fourier series that is smoother from one line to the next, each time with other random shifts. That changes the given tables of Seebeck coefficients and conductivities by 1% or less, with a coefficient's size taken as at least 86 μV/K and at most 500.", "The highest power factor is sought among the dopings of 10¹⁷ to 10²¹ per cm³ that give the coefficient the carriers' own sign, and leave the Fermi level within 0.5 eV of the gap. At 300 K its coefficient is under 100 μV/K in size, so the carriers' own conduction of heat would leave a poor thermoelectric."]}, "run_times": {"this_property": ["r²SCAN single point, 2 runs (12 atoms): 7 s (75 k-points) and 7 s (196 k-points) on 4 vCPUs (AMD EPYC).", "r²SCAN single point with band energies, 3 runs (12 atoms, 75 k-points): from 7 s (bands at 9 k-points) to 13 s (bands at 49 k-points) on 4 vCPUs (AMD EPYC), summing to 28 s.", "r²SCAN+SOC single point with band energies, 3 runs (12 atoms, 75 k-points): from 6 s (bands at 20 k-points) to 28 s (bands at 98 k-points) on 16 vCPUs, summing to 43 s.", "r²SCAN+SOC single point with band energies (12 atoms, 75 k-points, bands at 120 k-points): 96 s on 4 vCPUs (Intel Xeon).", "BoltzTraP2, band interpolation and Boltzmann transport, 3 runs (12 atoms, 8 bands): from 12 s (216 irreducible k-points) to 15 s (144 irreducible k-points) on 4 vCPUs (AMD EPYC), summing to 39 s.", "BoltzTraP2, band interpolation and search for valleys (12 atoms, 8 bands, 102 irreducible k-points): 2 s on 4 vCPUs (Intel Xeon).", "Together these used 23 vCPU-minutes."]}}